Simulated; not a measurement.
{"formula": "HgNpS2", "space_group": "P-3m1", "property": "effective masses", "method": {"name": "r²SCAN+rVV10 without spin–orbit coupling or phonons, as the bare bands' conductivity masses, averaged over each edge's carriers at 300 K", "program": "The DFT code and BoltzTraP2 26.3.1", "known_error": "We have no test on magnets or on bands as narrow as its electrons', whose masses depend strongly on the functional, and whose real carriers often hop as small polarons."}, "notes": ["A carrier's mass is the harmonic mean over directions.", "The distance to the next band is the least at one k-point, among the states within 0.1 eV of the edge.", "A density-of-states mass is that of one band with both spins which would hold as many carriers.", "The moments are held in their order, which a real crystal may have lost at 300 K. Another order, even of nearly the same energy, can halve or double a heavy mass.", "In reality an actinide's 5f bands are much changed by spin–orbit coupling and by correlation, which are left out, so the figures for any edge that is made of them are only a rough guide.", "Coordinates of k are in the reciprocal axes of the conventional cell.", "The remaining notes are on the crystal's structure and ground state.", "A partly filled 5f shell has several states in r²SCAN, and a calculation can end in one that is up to 0.1 eV per atom above the lowest, with another gap and another ranking of the magnetic orders.", "The ground state's moments on neptunium are the spins alone, without the orbital moments that spin–orbit coupling brings. The real moments on neptunium, and their order, may be quite different, or they may vanish.", "r²SCAN puts the filled 5f levels of neptunium too high and the empty ones too low, so the real gap may be much wider than r²SCAN's.", "With spin–orbit coupling a gap in r²SCAN+rVV10 is usually too narrow, so it needn't be nearer the real one than the gap without.", "r²SCAN+rVV10 can choose the wrong magnetic order, or give one to a crystal that really has none."], "caution": "Some of these results are doubtful; see the notes after them.", "structure": {"cell": {"a": 4.083, "c": 7.833}, "sites": [["Hg", "1a", 0, 0, 0], ["Np", "1b", 0, 0, 0.5], ["S", "2d", "1/3", "2/3", 0.333]], "relaxed_in": "r²SCAN+rVV10", "starting_structure": "a calculated one from the Alexandria database"}, "values": {"electron_mass_mₑ": 3.9, "electron_masses_by_direction_mₑ": {"in the ab plane": 3.1, "along c": 8.0}, "electron_density_of_states_mass_mₑ": 5.8, "effective_density_of_conduction_states_at_300_K_per_cm3": 3.5e+20, "conduction_bottom_at": "M", "distance_to_the_next_conduction_band_of_its_spin_eV": 0.0, "distance_to_the_conduction_bottom_of_the_other_spin_eV": 0.87, "hole_mass_mₑ": 0.57, "hole_masses_by_direction_mₑ": {"in the ab plane": 0.96, "along c": 0.31}, "hole_density_of_states_mass_mₑ": 1.5, "effective_density_of_valence_states_at_300_K_per_cm3": 4.4e+19, "valence_top_at": "near k = (0.22, 0.22, 0)", "distance_to_the_next_valence_band_of_its_spin_eV": 0.65, "distance_to_the_valence_top_of_the_other_spin_eV": 0.42}, "ground_state": {"method": "r²SCAN+rVV10", "program": "dft", "energy_above_hull_meV_per_atom": 178, "magnetic_order": "ferromagnetic"}, "notes_on_the_results": {"notes": ["Spin–orbit coupling, which is left out, takes much of r²SCAN+rVV10's gap, so the real masses may be far from these, and even several times lighter.", "The gap of these bands, 0.41 eV, is well under HSE06's, 1.08, so their edges may be other states than the real ones, or have other shapes.", "The remaining notes are on the crystal's structure and ground state.", "The crystal's relaxation began in space group C2/m with 4 atoms in the primitive cell, and ended within 0.03 Å of the higher symmetry of space group P-3m1.", "The crystal's strongest bonds, judged by their lengths, formed layers before its relaxation, and now form a three-dimensional network."]}, "run_times": {"this_property": ["r²SCAN+rVV10 single point with band energies, 3 runs (4 atoms, 450 k-points, spin-polarised): from 70 s (bands at 69 k-points) to 73 s (bands at 103 k-points) on 4 vCPUs (Intel Xeon), summing to 3.5 min.", "r²SCAN+rVV10 single point with band energies, 4 runs (4 atoms, 450 k-points, spin-polarised): from 23 s (bands at 320 k-points) to 34 s (bands at 255 k-points) on 16 vCPUs, summing to 1.9 min.", "BoltzTraP2, band interpolation and Boltzmann transport (4 atoms, 5 bands, 674 irreducible k-points): 52 s on 4 vCPUs (AMD EPYC).", "Together these used 48 vCPU-minutes."]}}